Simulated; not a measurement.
{"formula": "Li2BaNpF8", "space_group": "C2", "property": "magnetic ordering temperature, exchange couplings and magnons", "method": {"name": "r²SCAN+U (U = 1 eV on Np) fit to collinear orders' energies, with a classical Monte Carlo", "program": "The DFT code and UppASD 6.0.2", "known_error": "Our tests had too few crystals with such spins to give its error."}, "notes": ["These values belong to the calculated collinear order, which may well not be the real one, and another order would have others.", "The couplings are from the energies of collinear orders, with the relaxed crystal held. 10 runs were made, in cells of up to 24 atoms. The k-meshes have 30 to 36 points.", "The Curie–Weiss temperature is much rougher than an ordering temperature, and can have the wrong sign where couplings compete.", "With the same couplings, quantum spins S would have mean-field and Curie–Weiss temperatures (S + 1)/S times as large as these classical ones.", "With a U the couplings and magnons may still be too strong. Classical spins order too low, which can hide that in the temperature.", "The remaining notes are on the crystal's structure and ground state.", "The ground state's moments on neptunium are the spins alone, without the orbital moments that spin–orbit coupling brings. The real moments on neptunium, and their order, may be quite different, or they may vanish.", "An order of f orbitals can distort a crystal far more here than it really does.", "With spin–orbit coupling a gap in r²SCAN+U is usually too narrow, so it needn't be nearer the real one than the gap without.", "r²SCAN+U can choose the wrong magnetic order, or give one to a crystal that really has none."], "caution": "The crystal's structure or ground state is in some doubt; see the notes after the results.", "values": {"curie_temperature_K": null}, "structure": {"cell": {"a": 7.489, "b": 11.89, "c": 5.274, "beta": 134.09}, "sites": [["Li", "2a", 0, 0, 0], ["Li", "2b", 0, 0.2382, 0.5], ["Ba", "2a", 0, 0.494, 0], ["Np", "2b", 0, 0.7471, 0.5], ["F", "4c", 0.1158, 0.9019, 0.8468], ["F", "4c", 0.1649, 0.3054, 0.3826], ["F", "4c", 0.2214, 0.6789, 0.0516], ["F", "4c", 0.2278, 0.5864, 0.6052]], "relaxed_in": "r²SCAN+U (U = 1 eV on Np)", "starting_structure": "a calculated one from the Alexandria database"}, "ground_state": {"method": "r²SCAN+U", "program": "dft", "energy_above_hull_meV_per_atom": 22, "magnetic_order": "ferromagnetic", "kind_of_order_is_decided_in_this_method": false}, "notes_on_the_results": {"notes": ["Because of the f moments of Np, none of the figures below is given as a value.", "They are fitted to E = −Σ J e·e over pairs of unit vectors, so a positive J favours parallel spins. There are 5 couplings, out to 7.5 Å, which take in those of longer bonds. They have as many terms as there are energies, so nothing tests the fit. The spins are Np 3.0 μB, by the orders' net moments. Spin–orbit coupling is left out, and the functional describes the f moments of Np badly, so what follows may be far from the truth.", "The chief couplings in meV, each with the first atom's number of such neighbours: Np–Np +0.01 (2 at 5.27 Å), 0.00 (2 at 5.38 Å), 0.00 (4 at 7.03 Å), 0.00 (4 at 7.05 Å), 0.00 (2 at 7.49 Å).", "All of one atom's couplings add up to: Np +0.05 meV.", "In the model this order is stable against every small turn, so no spiral, canting or other order lies lower.", "In a classical Monte Carlo (UppASD) it orders at 0.14 K, against 0.19 K in mean field. The Curie–Weiss temperature is +0.19 K for these classical spins.", "Magnons, by UppASD's linear spin-wave theory without anisotropy: their band is 0.06 meV wide, and the stiffness D of ħω = Dq² is 0.17 meV Å², the geometric mean of three principal values that run from 0.05 to 0.32. That is an exchange stiffness A of 0.00 pJ/m.", "The remaining notes are on the crystal's structure and ground state.", "The magnetic order is undecided, since the lowest states are too close to rank with confidence."]}, "run_times": {"this_property": ["r²SCAN+U single point, 10 runs (24 atoms, spin-polarised): from 20 s (36 k-points) to 59 s (30 k-points) on 16 vCPUs (Intel Xeon), summing to 6.2 min.", "UppASD, classical Heisenberg Monte Carlo temperature scan with the model's ground state and spin waves (1 spin and 7 couplings per cell, supercells of some thousands of spins): 16 s on 16 vCPUs (Intel Xeon).", "Together these used 1.7 vCPU-hours."]}}